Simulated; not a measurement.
{"formula": "Sr2Pd4AuGa3", "space_group": "P-4m2", "property": "optical response and colour of a metal", "method": {"name": "r²SCAN", "program": "dft", "known_error": "In our tests on 21 metals, its reflectance near 633 nm missed the measured one by 4 percentage points in the median, but by 19 to 28 in copper, TiN and AuAl₂, and in an earlier test by 38 in VN."}, "notes": ["The spectrum is that of independent particles, without local fields or spin–orbit coupling. The free electrons' damping isn't calculated, but taken as 0.1 eV. The transitions between bands are smeared by 0.1 eV, and their lifetimes, which would smooth peaks and dips, are left out.", "A reflectance is a flat surface's at normal incidence, and the colour is that of its mirror reflection in daylight. They and ε are means over polarisations. The film is free-standing and has that mean ε, and the sunlight is AM1.5G. The sphere is far smaller than the wavelength, and a value for a range is a mean over photon energy.", "The lowest plasmon is taken as the first energy at which ε₁ rises through zero with an ε₂ under 2, or under 5 if that zero is sharp. The strongest peak of energy loss can lie far higher. Over 8 eV ε₁ often grazes zero, so the plasmon can be many eV wide, and another zero could have counted. Its energy hasn't been tested against measurement."], "structure": {"cell": {"a": 4.417, "c": 10.388}, "sites": [["Sr", "2g", 0, 0.5, 0.2516], ["Pd", "1a", 0, 0, 0], ["Pd", "1b", 0.5, 0.5, 0], ["Pd", "2g", 0, 0.5, 0.6458], ["Au", "1c", 0.5, 0.5, 0.5], ["Ga", "1d", 0, 0, 0.5], ["Ga", "2g", 0, 0.5, 0.8831]], "relaxed_in": "r²SCAN", "starting_structure": "a calculated one from the Alexandria database"}, "values": {"unscreened_plasma_energy_of_free_electrons_eV": 4.68, "least_unscreened_plasma_energy_over_polarisations_eV": 3.37, "polarisation_of_plasmon_and_onset": "across c", "lowest_plasmon_eV": 11.44, "interband_onset_eV": null, "reflectance_percent": {"450 nm": 49, "550 nm": 59, "633 nm": 66, "650 nm": 67}, "permittivity_at_633_nm": {"ε1": -9.2, "ε2": 10}, "interband_ε2": {"0.5 eV": 80, "0.75 eV": 49, "1 eV": 39, "1.25 eV": 21, "1.5 eV": 17, "2 eV": 9.8, "3 eV": 7.1, "5 eV": 4.3}, "plasmonic_quality_−ε1/ε2_at_633_nm": 0.9, "colour_CIELAB": {"L*": 82, "a*": 1, "b*": 10, "C*": 10}, "sunlight_absorbed_by_an_opaque_piece_percent": 32, "daylight_through_a_10_nm_film_percent": 40, "width_of_hyperbolic_range_eV": 0.0, "absorption_of_a_small_sphere_in_water_um2_per_um3": {"400 to 700 nm": 30, "700 to 1350 nm": 4.6}, "mean_interband_ε2_from_800_to_2500_nm": 37}, "ground_state": {"method": "r²SCAN", "program": "dft", "energy_above_hull_meV_per_atom": 99, "magnetic_order": "none"}, "notes_on_the_results": {"notes": ["The free electrons' plasma energy is 4.68 eV (5.2 across c and 3.4 along c). The plasmon is given for light polarised across c, where the crystal conducts best. That polarisation's ε₁ first rises through zero at 4.94 eV, but with an ε₂ of 4.0 that is too damped to count as a plasmon. With such a loss a zero counts only if its width is under a fifth of its energy, and this one's width is more than that energy. The lowest zero that is sharp, or has little loss, is the plasmon at 11.44 eV.", "For light polarised across c, the ε₂ of the transitions between bands is already over 1 at 0.3 eV, the lowest energy that is looked at, so no onset is given. A clear window, in which it stays under 1 just above the plasmon, is looked for only where the plasmon lies under 5 eV.", "The absorption of a small sphere of it in water has no strong, clear peak between 0.5 and 5 eV, but rises to 70 μm² per μm³ by 5 eV. The sphere's plasmon needs ε₁ near −3.5 and a small ε₂.", "From 5.73 eV to 6.58 eV, ε₁ is negative for one polarisation and positive for another, and that is the widest of several such stretches. But to count as hyperbolic it has to be larger in size than ε₂ in both, and no such range is 0.05 eV wide. Within that stretch it comes nearest at 6.49 eV, where ε is 0.31 + 3.3i across c and −0.26 + 2.6i along c."]}, "run_times": {"this_property": ["r²SCAN single point with independent-particle optics (10 atoms, 294 k-points, 147-point k-mesh for the optics, 168 bands, k·p interpolation between the k-points): 2.3 min on 4 vCPUs (Intel Xeon)."]}}